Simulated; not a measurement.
{"formula": "VWIr6", "space_group": "P4/mmm", "property": "Bader charges", "method": {"name": "r²SCAN, with Bader's analysis of the density", "program": "our DFT code", "known_error": "In our tests on over 100 crystals, our DFT code's and VASP's mean charges of an element differed by 0.01 e in the median, and by about 0.3 e at most, in perchlorates, where our DFT code's match a calculation with all the electrons."}, "notes": ["A Bader charge is not an oxidation state: in a salt it's usually smaller, and in an alloy it also counts how the atoms share the space.", "Our own script averages the atoms' charges, and gives any maximum of the density on a bond between two like atoms of a non-metal or metalloid to those atoms.", "Electrons between the atoms, as in an electride, count as an atom's unless the density has a maximum there.", "The values leave out spin–orbit coupling."], "values": {"mean_charges_e": {"V": 1.4, "W": 1.36, "Ir": -0.46}, "mean_basin_volumes_Å3": {"V": 8.6, "W": 11.8, "Ir": 15.5}}, "structure": {"cell": {"a": 5.431, "c": 3.842}, "sites": [["V", "1a", 0, 0, 0], ["W", "1c", 0.5, 0.5, 0], ["Ir", "2f", 0, 0.5, 0], ["Ir", "4k", 0.2485, 0.2485, 0.5]], "relaxed_in": "r²SCAN", "starting_structure": "a calculated one from the Alexandria database"}, "ground_state": {"method": "r²SCAN", "program": "our DFT code", "energy_above_hull_meV_per_atom": 30, "magnetic_order": "none"}, "run_times": {"this_property": ["Our DFT code, r²SCAN single point with Bader charges (8 atoms, 784 k-points): 19 s on 4 vCPUs (AMD EPYC)."]}}